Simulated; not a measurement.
{"formula": "AgPdIO6", "space_group": "P-31c", "property": "elastic stiffness", "method": {"name": "r²SCAN, from the stresses under strains of about 1% with the atoms relaxed, at 0 K", "program": "dft", "known_error": "In our tests of r²SCAN on semiconductors and insulators without moments, the bulk modulus was typically 6% from the measured one (167 crystals), and the shear modulus 4%, mostly too high (57)."}, "notes": ["The constants are the independent ones, in Voigt's notation, with x along a and y in the plane of a and b.", "The first three moduli are a polycrystal's, as Hill's means of Reuss's and Voigt's bounds, and they give the sound speeds and the Debye temperature. The hydrostatic bulk modulus is a single crystal's, in the limit of zero pressure. The minimum conductivity is Cahill's estimate of what vibrations alone would carry in the same solid fully disordered, at high temperature, and isn't the crystal's.", "An elastically stable crystal can still have unstable vibrations.", "The values leave out spin–orbit coupling.", "The remaining notes are on the crystal's structure and ground state.", "r²SCAN puts Cu's and Ag's filled d levels too high, so such a compound's gap is typically 0.8 to 1.5 eV too narrow, and can close."], "caution": "Some of these results are doubtful; see the notes after them.", "values": {"bulk_modulus_GPa": 90.9, "shear_modulus_GPa": 32.2, "young_modulus_GPa": 86.4, "poisson_ratio": 0.34, "elastically_stable": true, "elastic_constants_GPa": {"C11": 227, "C12": 118, "C13": 53.6, "C33": 76.6, "C44": 16.8, "C15": 1.8}, "density_g_per_cm3": 6.2, "hydrostatic_bulk_modulus_GPa": 72.9, "bulk_modulus_bounds_GPa": [72.9, 109], "shear_modulus_bounds_GPa": [26.5, 37.9], "universal_anisotropy_index": 2.6, "bulk_over_shear_modulus": 2.82, "young_moduli_along_x_y_z_GPa": [154, 154, 59.9], "linear_compressibilities_along_x_y_z_per_TPa": [1.11, 1.11, 11.5], "longitudinal_sound_speed_km_per_s": 4.64, "transverse_sound_speed_km_per_s": 2.28, "mean_sound_speed_km_per_s": 2.56, "debye_temperature_K": 324, "minimum_lattice_thermal_conductivity_W_per_m_K": 0.93}, "structure": {"cell": {"a": 5.167, "c": 10.122}, "sites": [["Ag", "2b", 0, 0, 0], ["Pd", "2c", "1/3", "2/3", 0.25], ["I", "2d", "2/3", "1/3", 0.25], ["O", "12i", 0.0144, 0.3729, 0.6445]], "relaxed_in": "r²SCAN", "starting_structure": "a calculated one from the Alexandria database"}, "ground_state": {"method": "r²SCAN", "program": "dft", "energy_above_hull_meV_per_atom": 0, "magnetic_order": "none"}, "notes_on_the_results": {"notes": ["The crystal is so anisotropic that its polycrystal's moduli are only a rough guide."]}, "run_times": {"this_property": ["r²SCAN relaxation in a fixed cell for the elastic constants, 5 runs (18 atoms, 108 k-points): from 10 s (1 step) to 64 s (6 steps) on 16 vCPUs (Intel Xeon), summing to 2.5 min."]}}